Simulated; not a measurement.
{"material": "amorphous As₂₈Sb₈Se₃₅.₂Te₂₈.₈", "family": "chalcogenide glasses", "design": {"Ge": 0, "As": 28, "Sb": 8, "Si": 0, "Ga": 0, "chalcogens": {"Se": 55, "Te": 45}}, "nominal_atomic_percent": {"As": 28, "Sb": 8, "Se": 35.2, "Te": 28.8}, "method": "One small cell of this glass, which a learned potential quenched from the melt. r²SCAN-D3 in the DFT code relaxed the atoms without spin, in a cell whose volume the potential had set, and HSE06 was run on the result. A gap lies between a cell's highest filled and lowest empty levels at Γ. The gap without tail states leaves about four orbitals per hundred atoms out of each band. The formation energy is from the elements' crystals, with no correction. The quench is many orders of magnitude faster than any real melt's, and the glass has no hydrogen or pores, so a deposited film may be denser or lighter. This composition may crystallise or unmix when it is really melted. In tests r²SCAN-D3 lowered the potential's resting cells by 20 to 75 meV/atom, so the potential's structures are approximate. No glass with Sb and without Ge was compared with measurements. In such selenides this potential has given Sb four Se at 2.72 Å, where measured Ge–Ga–Sb–Se glasses have three at 2.58 Å, so this network may be its artefact.", "check_against_measurements": "None of these values has been checked against measurements.", "atoms_in_the_cell": {"As": 22, "Sb": 6, "Se": 28, "Te": 23}, "shows_crystalline_order": false, "formation_energy_ev_per_atom": 0.021, "relaxation": {"converged": true, "steps": 15, "energy_change_ev": -2.716, "largest_force_left_ev_per_angstrom": 0.051}, "structure_from_the_learned_potential": {"cubic_cell_side_angstrom": 13.615, "positions_angstrom": {"As": [[2.88, 11.888, 13.177], [7.312, 2.297, 9.845], [10.764, 11.759, 2.711], [12.964, 5.291, 6.037], [2.512, 7.071, 7.361], [11.759, 4.377, 1.615], [9.359, 1.166, 12.749], [12.05, 6.846, 10.209], [11.774, 9.518, 3.114], [3.738, 7.466, 13.013], [4.24, 6.955, 5.574], [7.032, 5.178, 5.117], [13.063, 3.016, 4.757], [11.988, 11.907, 0.526], [5.765, 10.57, 7.792], [6.125, 1.267, 4.364], [0.921, 0.846, 12.607], [8.558, 7.563, 9.331], [5.066, 8.523, 9.058], [8.544, 10.785, 2.069], [5.103, 5.176, 10.295], [2.446, 4.69, 8.055]], "Sb": [[3.102, 4.081, 13.439], [6.184, 0.658, 0.734], [2.776, 12.437, 5.63], [12.035, 3.142, 11.133], [9.293, 6.883, 2.844], [1.642, 9.697, 2.202]], "Se": [[9.614, 5.168, 0.894], [4.405, 3.191, 1.917], [0.76, 2.089, 10.589], [6.768, 6.168, 2.937], [4.984, 2.774, 10.289], [0.872, 12.145, 11.824], [6.372, 11.913, 13.17], [7.642, 3.881, 8.038], [10.979, 3.165, 3.602], [4.04, 10.174, 6.176], [8.694, 1.047, 1.436], [0.037, 4.348, 8.144], [2.719, 5.515, 10.321], [2.44, 6.294, 1.061], [5.569, 13.042, 2.941], [6.458, 7.082, 6.57], [3.359, 0.59, 12.648], [1.092, 6.916, 5.43], [9.146, 8.756, 0.969], [11.555, 12.414, 10.415], [1.918, 12.225, 1.757], [0.117, 10.311, 4.248], [5.312, 5.465, 12.785], [11.636, 1.724, 13.305], [0.957, 3.955, 3.121], [5.334, 8.828, 0.608], [9.984, 7.434, 11.278], [6.766, 8.383, 10.749]], "Te": [[4.543, 4.364, 5.424], [12.74, 9.368, 0.449], [10.496, 6.383, 6.564], [7.868, 9.904, 4.505], [4.568, 9.341, 2.986], [8.641, 0.623, 5.033], [1.192, 12.383, 8.008], [13.352, 9.146, 10.464], [8.481, 3.57, 11.871], [9.235, 9.994, 8.501], [7.136, 12.398, 10.775], [4.502, 12.252, 9.512], [13.062, 5.538, 12.285], [13.493, 9.967, 7.807], [8.27, 13.304, 7.602], [4.81, 0.564, 6.575], [2.436, 1.863, 2.861], [10.05, 11.578, 12.316], [10.182, 3.842, 7.761], [3.37, 9.851, 10.548], [12.691, 6.49, 2.889], [10.286, 9.822, 5.873], [10.545, 0.732, 9.002]]}}, "structure_relaxed_by_dft": {"cubic_cell_side_angstrom": 13.615, "positions_angstrom": {"As": [[3.013, 11.813, 13.072], [7.491, 2.462, 9.961], [10.637, 11.678, 2.597], [12.795, 5.341, 5.378], [2.223, 6.93, 7.602], [11.755, 4.156, 1.678], [9.466, 1.313, 12.572], [11.896, 6.699, 9.991], [11.882, 9.589, 3.121], [3.921, 7.569, 13.001], [3.946, 6.783, 5.803], [6.815, 5.237, 5.243], [0.027, 3.086, 4.661], [11.878, 11.893, 0.421], [5.4, 10.774, 7.774], [6.316, 1.246, 4.523], [1.057, 0.758, 12.661], [8.511, 7.252, 9.05], [4.924, 8.712, 9.139], [8.505, 10.49, 2.141], [5.206, 5.319, 10.209], [2.195, 4.587, 8.364]], "Sb": [[3.826, 4.095, 13.567], [6.41, 0.741, 0.676], [2.71, 12.472, 5.503], [12.289, 3.188, 10.864], [9.11, 6.732, 3.064], [1.903, 9.655, 2.297]], "Se": [[9.439, 4.682, 1.411], [4.924, 3.445, 2.221], [1.031, 2.045, 10.683], [6.526, 6.07, 3.005], [5.143, 2.926, 10.37], [0.858, 12.054, 11.889], [6.459, 11.949, 13.152], [7.574, 3.788, 7.944], [11.47, 2.758, 3.669], [3.653, 10.126, 6.228], [8.91, 0.915, 1.312], [13.438, 4.468, 8.425], [2.822, 5.577, 10.558], [2.719, 6.265, 0.979], [5.61, 13.235, 2.901], [6.238, 7.16, 6.634], [3.481, 0.517, 12.537], [1.036, 6.886, 5.467], [9.032, 8.372, 1.058], [11.522, 12.232, 10.147], [2.223, 12.161, 1.726], [0.278, 10.538, 4.195], [5.749, 5.831, 12.622], [11.751, 1.73, 13.137], [1.236, 3.963, 2.807], [4.952, 9.265, 0.745], [9.855, 7.278, 11.08], [6.624, 9.043, 10.748]], "Te": [[4.442, 4.184, 5.793], [12.735, 9.395, 0.6], [10.252, 6.747, 7.079], [7.967, 9.587, 4.572], [4.617, 9.315, 3.289], [8.64, 0.065, 5.073], [0.858, 12.524, 7.727], [13.476, 8.971, 10.148], [8.753, 3.823, 11.831], [8.561, 9.849, 8.643], [6.637, 12.926, 10.812], [4.097, 12.405, 9.557], [12.961, 5.628, 12.209], [13.557, 9.902, 7.416], [8.395, 13.217, 7.747], [4.718, 0.593, 6.576], [2.788, 1.994, 2.265], [10.076, 11.534, 12.152], [10.099, 3.876, 7.574], [2.801, 9.884, 10.299], [12.534, 6.414, 2.911], [10.278, 9.867, 6.221], [10.577, 0.778, 9.123]]}}, "run_times": ["a learned potential's quench at 0.5 K/ps in LAMMPS, 4 melts to a run, 4 runs (399 to 400 atoms): 4,329 to 7,209 s each on 4 vCPUs (AMD EPYC, Intel Xeon).", "a learned potential's quench of 6 small cells in LAMMPS (79 atoms): 348 s on 4 vCPUs (AMD EPYC).", "r²SCAN-D3 relaxation, 6 runs (79 to 82 atoms): 137 to 462 s each on 16 vCPUs (AMD EPYC).", "r²SCAN-D3 single point, 6 runs (79 to 82 atoms): 10 to 17 s each on 16 vCPUs (AMD EPYC).", "HSE06 single point, 6 runs (79 to 82 atoms): 31 to 53 s each on 16 vCPUs (AMD EPYC)."]}